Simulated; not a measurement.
{"formula": "CrSeS", "space_group": "P6_3mc", "property": "effective masses", "method": {"name": "r²SCAN+rVV10 without spin–orbit coupling or phonons, as the bare bands' conductivity masses, averaged over each edge's carriers at 300 K", "program": "The DFT code and BoltzTraP2 26.3.1", "known_error": "We have no test on magnets, whose masses depend strongly on the functional."}, "notes": ["A carrier's mass is the harmonic mean over directions.", "The distance to the next band is the least at one k-point, among the states within 0.1 eV of the edge.", "The masses are averaged over magnetic domains.", "The moments are held in their order, which a real crystal may have lost at 300 K. Another order, even of nearly the same energy, can halve or double a heavy mass.", "The magnetic cell is 4 times as large as the crystal's primitive cell. That folds the bands, so the next band can be the same one, brought from another wavevector.", "The remaining notes are on the crystal's structure and ground state.", "Without a U, the gap in r²SCAN+rVV10 of a compound with moments on an open d shell can be several times too narrow.", "r²SCAN+rVV10 can choose the wrong magnetic order, or give one to a crystal that really has none."], "caution": "Some of these results are doubtful; see the notes after them.", "values": {"electron_mass_mₑ": 2.0, "electron_masses_by_direction_mₑ": {"in the ab plane": 1.5, "along c": 8.1}, "electron_density_of_states_mass_mₑ": 5.3, "effective_density_of_conduction_states_at_300_K_per_cm3": 3.1e+20, "distance_to_the_next_conduction_band_of_its_spin_eV": 0.0, "hole_mass_mₑ": 1.8, "hole_masses_by_direction_mₑ": {"in the ab plane": 3.4, "along c": 0.95}, "hole_density_of_states_mass_mₑ": 4.3, "effective_density_of_valence_states_at_300_K_per_cm3": 2.2e+20, "distance_to_the_next_valence_band_of_its_spin_eV": 0.03}, "structure": {"cell": {"a": 3.214, "c": 12.488}, "sites": [["Cr", "2a", 0, 0, 0], ["Se", "2b", "1/3", "2/3", 0.1298], ["S", "2b", "1/3", "2/3", 0.8878]], "relaxed_in": "r²SCAN+rVV10", "starting_structure": "a calculated one from the Open Quantum Materials Database"}, "ground_state": {"method": "r²SCAN+rVV10", "program": "dft", "energy_above_hull_meV_per_atom": 202, "magnetic_order": "antiferromagnetic", "kind_of_order_is_decided_in_this_method": false}, "notes_on_the_results": {"notes": ["The real crystal may be a metal, without these band edges.", "The remaining notes are on the crystal's structure and ground state.", "The magnetic order is undecided, since the states that were compared may fill their orbitals differently.", "In its magnetic order, a distortion strains the crystal by up to 0.6%, which is averaged out in the structure that is given."]}, "run_times": {"this_property": ["r²SCAN+rVV10 single point with band energies, 7 runs (24 atoms, 108 k-points, spin-polarised): from 30 s (bands at 2 k-points) to 5.1 min (bands at 320 k-points) on 16 vCPUs (AMD EPYC), summing to 21 min.", "BoltzTraP2, band interpolation and Boltzmann transport (24 atoms, 20 bands, 682 irreducible k-points): 14 s on 4 vCPUs (Intel Xeon).", "Together these used 5.5 vCPU-hours."]}}